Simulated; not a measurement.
{"formula": "C20H14N2", "space_group": "P-1", "property": "effective masses", "method": {"name": "r²SCAN+rVV10 without spin–orbit coupling or phonons, as the bare bands' conductivity masses, averaged over each edge's carriers at 300 K", "program": "The DFT code and BoltzTraP2 26.3.1"}, "notes": ["A carrier's mass is the harmonic mean over directions.", "The distance to the next band is the least at one k-point, among the states within 0.1 eV of the edge.", "Values are capped at 50 mₑ. A heavier mass is only rough, and the interpolation's noise can make it far too light.", "Coordinates of k are in the reciprocal axes of the conventional cell.", "The remaining notes are on the crystal's structure and ground state.", "In a crystal of molecules, the gap in r²SCAN+rVV10 was typically 35 to 45% narrower than by G₀W₀ in our tests."], "structure": {"cell": {"a": 6.265, "b": 7.34, "c": 8.389, "alpha": 79.94, "beta": 73.38, "gamma": 73.48}, "sites": [["C", "2i", 0.0118, 0.0813, 0.0348], ["C", "2i", 0.1394, 0.6619, 0.7885], ["C", "2i", 0.1706, 0.8125, 0.8514], ["C", "2i", 0.2184, 0.1372, 0.9909], ["C", "2i", 0.2332, 0.289, 0.0613], ["C", "2i", 0.2569, 0.6643, 0.3], ["C", "2i", 0.287, 0.0664, 0.4622], ["C", "2i", 0.3354, 0.763, 0.3577], ["C", "2i", 0.3649, 0.183, 0.5335], ["C", "2i", 0.4203, 0.8817, 0.4279], ["H", "2i", 0.1209, 0.1172, 0.4336], ["H", "2i", 0.1806, 0.5767, 0.2526], ["H", "2i", 0.2816, 0.5789, 0.7009], ["H", "2i", 0.26, 0.3251, 0.5595], ["H", "2i", 0.3367, 0.8456, 0.8086], ["H", "2i", 0.3685, 0.0651, 0.9027], ["H", "2i", 0.3936, 0.333, 0.0264], ["N", "2i", 0.059, 0.3893, 0.1706]], "relaxed_in": "r²SCAN+rVV10", "starting_structure": "a measured one from the Crystallography Open Database"}, "values": {"electron_mass_mₑ": 6.2, "electron_masses_by_direction_mₑ": {"at 14° from [110]": 2.8, "at 16° from [10−1]": 12, "at 20° from [1−11]": 22}, "electron_density_of_states_mass_mₑ": 10, "effective_density_of_conduction_states_at_300_K_per_cm3": 8.2e+20, "conduction_bottom_at": "near k = (0.43, 0.06, 0.22)", "distance_to_the_next_conduction_band_eV": 0.3, "hole_mass_mₑ": 10, "hole_masses_by_direction_mₑ": {"at 18° from b": 4.7, "at 10° from [1−11]": 16, "at 25° from the normal to the bc plane": "over 50"}, "hole_density_of_states_mass_mₑ": 12, "effective_density_of_valence_states_at_300_K_per_cm3": 1e+21, "valence_top_at": "near k = (0.43, 0.06, 0.22)", "distance_to_the_next_valence_band_eV": 0.56}, "ground_state": {"method": "r²SCAN+rVV10", "program": "dft", "energy_above_hull_meV_per_atom": 304, "magnetic_order": "none"}, "notes_on_the_results": {"notes": ["Holes, whose edge lies at a point near k = (0.43, 0.06, 0.22): 4.65 mₑ at 18° from b, 15.5 at 10° from [1−11] and 54 at 25° from the normal to the bc plane, with a harmonic mean of 10.1. Their density-of-states mass, with all bands and valleys, is 11.8 mₑ. At the edge's own wavevector, the next band lies 0.69 eV lower. Among the states within 0.1 eV of the edge, that vertical distance falls to about 0.56 eV.", "The remaining notes are on the crystal's structure and ground state.", "Its volume ends 7% smaller than in the measured structure from which it began. The calculation leaves out thermal and zero-point expansion."], "on_the_method": {"known_error": "We have no test on crystals of molecules or on bands as narrow as its electrons' and holes', whose masses depend strongly on the functional, and whose real carriers often hop as small polarons."}}, "run_times": {"this_property": ["r²SCAN+rVV10 single point with band energies, 6 runs (36 atoms, 32 k-points): from 7 s (bands at 2 k-points) to 22 s (bands at 320 k-points) on 16 vCPUs, summing to 81 s.", "BoltzTraP2, band interpolation and Boltzmann transport (36 atoms, 3 bands, 471 irreducible k-points): 7 s on 4 vCPUs (AMD EPYC).", "Together these used 22 vCPU-minutes."]}}